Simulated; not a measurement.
{"formula": "VO(H2PO4)2", "space_group": "P4/ncc", "property": "band gap", "method": {"name": "HSE06, without phonons or spin–orbit coupling", "program": "dft", "known_error": "In our tests on seven magnetic oxides of Ti or V, HSE06's gap was 0.9 to 2.2 eV wider than the measured one."}, "notes": ["Excitations within a partly filled d shell can absorb light far below this gap.", "The remaining notes are on the crystal's structure and ground state.", "r²SCAN+U can choose the wrong magnetic order, or give one to a crystal that really has none.", "A U can give moments to a compound with one d electron that really has none, as it does the metal SrVO₃, and VO₂, whose ions really pair."], "caution": "The crystal's structure or ground state is in some doubt; see the notes after the results.", "values": {"band_gap_eV": 4.12, "gap_type": "indirect, but nearly direct", "valence_top_at": "M", "conduction_bottom_at": "X", "least_direct_gap_eV": 4.14, "least_direct_gap_at": "X", "sizes_of_the_largest_moments_within_atomic_spheres_μB": {"V": 0.73, "O": 0.11}}, "structure": {"origin_choice": 2, "cell": {"a": 8.98, "c": 7.837}, "sites": [["V", "4c", 0.25, 0.25, 0.1984], ["H", "16g", 0.0779, 0.7125, 0.0554], ["P", "8f", 0.5402, 0.4598, 0.25], ["O", "4c", 0.25, 0.25, 0.4931], ["O", "16g", 0.0732, 0.1238, 0.7423], ["O", "16g", 0.1141, 0.6138, 0.0874]], "relaxed_in": "r²SCAN+U (U = 1 eV on V)", "starting_structure": "a measured one from the Crystallography Open Database"}, "ground_state": {"method": "r²SCAN+U", "program": "dft", "energy_above_hull_meV_per_atom": 0, "band_gap_eV": 2.45, "magnetic_order": "antiferromagnetic", "kind_of_order_is_decided_in_this_method": false}, "notes_on_the_results": {"notes": ["The remaining notes are on the crystal's structure and ground state.", "The magnetic order is undecided, since the lowest states are too close to rank with confidence."]}, "run_times": {"this_property": ["HSE06 single point with band energies (64 atoms, 3×3×3 k-mesh, bands at 6 k-points, spin-polarised): 2.2 min on 32 vCPUs (AMD EPYC)."]}}